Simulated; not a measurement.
{"formula": "Li4WO5", "space_group": "P-1", "property": "point defect", "of": {"defect": "interstitial Li"}, "method": {"name": "HSE06 supercell at one k-point, with the atoms held where r²SCAN left them after a search in PBEsol, and corrected for its size", "program": "VASP 6.6.1, with our DFT code for the band gap and the permittivities, and pydefect 0.10.1 for the correction"}, "notes": ["Charges from +1 to −1 were calculated, in a supercell of 100 atoms whose images lie 10.1 Å apart. There, at one mean-value k-point, away from Γ, VASP relaxed six defect structures with PBEsol, and then, with r²SCAN, the best at each charge that the defect held. A relaxation stops, often at its first step in the second functional, once it is predicted to gain under 4 meV more in the first or 8 meV in the second, and that gain is counted. One that runs out of steps may have up to 50 meV left. The size correction (after Kumagai and Oba) uses a static permittivity of 15 to 23 by axis.", "Only its likeliest places were calculated, so a lower one may have been missed. Only the nearest neighbours are listed, so longer bonds may be left out.", "In such a compound of W, HSE06's gap may be too wide as well as too narrow, and the levels' depths err with it.", "The remaining notes are on the crystal's structure and ground state.", "In a wide-gap oxide of Ti, V, Nb, Ta, Mo or W, the gap in r²SCAN is typically 0 to 15% below the measured edge of absorption, by our tests."], "caution": "The crystal's structure or ground state is in some doubt; see the notes after the results.", "values": {"host_band_gap_eV": 5.06, "stable_charges": [1, 0], "further_charges_may_be_stable": true, "transition_levels": [{"charges": "+1/0", "above_valence_band_eV": 4.28, "below_conduction_band_eV": 0.78}]}, "structure": {"cell": {"a": 5.059, "b": 5.094, "c": 7.703, "alpha": 108.5, "beta": 101.8, "gamma": 101.29}, "sites": [["Li", "1a", 0, 0, 0], ["Li", "1f", 0.5, 0, 0.5], ["Li", "2i", 0.0703, 0.1929, 0.6977], ["Li", "2i", 0.1945, 0.3846, 0.3893], ["Li", "2i", 0.2788, 0.5965, 0.0982], ["W", "2i", 0.3917, 0.7795, 0.7821], ["O", "2i", 0.0737, 0.6094, 0.8451], ["O", "2i", 0.1663, 0.8118, 0.5722], ["O", "2i", 0.2779, 0.0107, 0.249], ["O", "2i", 0.3684, 0.1752, 0.9583], ["O", "2i", 0.4494, 0.4313, 0.664]], "relaxed_in": "r²SCAN", "starting_structure": "a calculated one from the Open Quantum Materials Database"}, "ground_state": {"method": "r²SCAN", "program": "our DFT code", "energy_above_hull_meV_per_atom": 0, "magnetic_order": "none"}, "notes_on_the_results": {"notes": ["VASP then ran HSE06 on two of the defect's structures and on the perfect cell, with the atoms held. Those are the states that were stable in r²SCAN or might become so, and the hybrid hasn't tested any other charge. The valence-band top is the perfect cell's highest level, moved by r²SCAN's step from its k-point to the true top, and the gap of 5.1 eV is HSE06's by our DFT code. These values leave out spin–orbit coupling, which narrows the ground state's gap by 0.07 eV.", "As the Fermi level rises through the gap, the defect's charge goes from +1 to 0. (+1/0) lies 4.28 eV above the valence-band top and 0.78 eV below the conduction-band bottom. No negative state was found to be stable in the gap (but no starting structure put a second electron into the first one's distortion).", "Counting from the valence-band top, the study from r²SCAN's energies, in the same gap, has (+1/0) at 3.88 eV. That study's energy at a charge of 0 isn't plain r²SCAN's, whose self-interaction tends to spread a carrier. The trapped electron's energy is taken from its orbital, as calculated in the same structure without that carrier.", "At a charge of +1, it has 4 O at 1.82 to 1.87 Å and 3 Li at 2.17 to 2.21 Å. At a charge of 0, with one unpaired electron and 73% of the atoms' spin on two W, it has 4 O at 1.82 to 1.86 Å and 3 Li at 2.15 to 2.20 Å.", "With self-interaction taken out, the study in r²SCAN traps an electron 1.18 eV from the conduction-band bottom, at a charge of 0. Methods can differ by half an eV or more on such a carrier, even on one structure.", "The remaining notes are on the crystal's structure and ground state.", "Learned potentials relaxed some other structures of this formula and put them higher, and DFT didn't calculate them, so one may still be lower."], "on_the_method": {"known_error": "This sort of defect wasn't checked systematically, but donors' levels deeper than 0.1 eV were 0.3 eV from measured ones on average, and anion vacancies' 0.5 eV."}}, "run_times": {"this_property": ["Our DFT code, r²SCAN single point (20 atoms, 72 k-points): 14 s on 4 vCPUs (AMD EPYC).", "Our DFT code, HSE06 single point with band energies (20 atoms, 40 k-points, bands at 7 k-points): 95 s on 16 vCPUs (AMD EPYC).", "Our DFT code, r²SCAN single point with band energies (20 atoms, 120 k-points, bands at 4 k-points): 5 s on 16 vCPUs (AMD EPYC).", "Our DFT code, r²SCAN DFPT Γ-point phonons, permittivity and Born charges with their ground state (20 atoms, 72 k-points, further k-points of its own for the field's response): 46 s on 16 vCPUs (AMD EPYC).", "pydefect, finite-size charge corrections, 15 runs: 2 to 3 s each on 4 vCPUs, summing to 35 s.", "Its runs, timed or not, include those on the perfect crystal, and the semilocal search for the defect's structures."]}}